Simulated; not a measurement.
{"material": "amorphous SiO₂/largely crystalline HfO₂ with an oxide layer of 50% Sc and 50% Sr", "family": "dipole layers between amorphous silica and largely crystalline hafnia", "design": {"dopant": "Sr", "codopant": "Sc", "share": 50}, "added_cations_1e14_per_cm2": {"Sc": 3.63, "Sr": 3.63}, "method": "Learned potentials made this structure. NEP89 quenched the two films, and PET-MAD relaxed them, and then, with every mass set to 25 u, melted the middle of the stack at 5000 K, held it at 3200 K for 4.5 ps, cooled it to 1400 K in 9 ps and then to 100 K, and relaxed it. r²SCAN at 500 eV (PAW, Γ point, dipole correction) then relaxed it for up to 12 steps, towards 0.12 eV/Å. Atoms tagged 0 stayed where the potentials put them, and those tagged 2 moved as one body. The undoped stacks' and crystalline oxides' values were calculated beforehand in the DFT code, with the same PAW files. A threshold shift is the vacuum step of a blank, which is the same stack with a layer of HfO₂, less this stack's.", "check_against_measurements": "This method missed its check: for six elements, differences between mean shifts were 0.32 V off, where 0.25 was allowed and predicting no change gives 0.44. That supports a large change's direction, and not its size. The other quantities are unchecked. Measured with Sc alone, in other stacks: −0.05 V for a whole film of its oxide, with fixed charge taken out (Adachi et al., ECS Transactions 11(4), 157, 2007). Measured with Sr alone, in other stacks: the most negative of five caps of unknown dose (Kirsch et al., Applied Physics Letters, 2008), whose shifts were 0.25 to 0.6 V in size (Sivasubramani et al., VLSI Symposium 2007).", "limits": "There is no silicon channel, gate metal or fixed charge, and the layer was put at the interface by hand. The potentials have no explicit long-range electrostatics. PET-MAD's energies favour large dipoles more than r²SCAN's do, so it probably exaggerates differences between layers. The slab's free faces can set its gap. The melt's height is fixed by an assumed volume for each oxide, which the added thickness mostly repeats.", "note": "This is one small glass. Its step scatters from glass to glass by 0.6 to 1.2 V, depending on the layer, so only the mean of many is a prediction. A state's shares are as the DFT code divides it among the atoms, and another division would give other shares.", "zero_of_the_shifts": "The blank only adds HfO₂ to HfO₂, which should shift nothing, yet its vacuum step lies 0.26 ± 0.05 V from that of the stack with no layer, for an unknown cause. So the zero of these shifts is unsure by about that much, and those from the blank were mostly more negative than the measured ones.", "threshold_shift_of_all_cells_V": {"mean": -0.715, "standard_error": 0.079, "cells": 128, "mean_from_the_stack_with_no_layer": -0.45}, "r2SCAN": {"vacuum_step_hafnia_less_silica_eV": -0.922, "slab_gap_eV": 3.77, "highest_filled_state_shares": {"O": 0.95, "Si": 0.0, "Hf": 0.05, "Sr": 0.0, "Sc": 0.0}, "lowest_empty_state_shares": {"O": 0.44, "Si": 0.0, "Hf": 0.54, "Sr": 0.0, "Sc": 0.01}, "threshold_shift_V": -0.168, "largest_force_left_eV_per_angstrom": 0.084, "dopants": {"Sc": {"effective_coordination_number": 4.57, "oxygen_bond_angstrom": 2.062, "share_of_its_oxygens_on_Si": 0.81, "share_of_its_oxygens_on_Hf": 0.19}, "Sr": {"effective_coordination_number": 4.97, "oxygen_bond_angstrom": 2.536, "share_of_its_oxygens_on_Si": 0.53, "share_of_its_oxygens_on_Hf": 0.53}}, "Si_O_Si_bridges": 40, "oxygens_on_one_Si": 16, "O_O_bonds": 0}, "structure_from_the_learned_potentials": {"cell_angstrom": [10.5, 10.5, 29.0], "elements": "O O O Si O O Si Si O O O O O O Si O O Si Si O O O Si O O Si Si Si Si O O O Si Si O O O O O O O O O Si O Si O O O O O O Si Si Si O Si O Si O Si O O Si O Si Si O O O O O O O Hf Hf O O O Hf O O O Hf O Hf Hf O O O O Hf O Hf O O Hf O Hf O Hf O O Hf O Hf O O O O O O Hf O O O O Hf Hf Hf O O O O O Hf O Hf O O O Hf Hf Hf O O Hf O Hf O O O O O Sr Sc O Sr O O O Sc O O Sc O O O Sr O Sr Sc", "tags": "010101000100110001111001111100000010100001110011001100111000000011110011212111122111122221111111211112222122122221112211222111121211211221221121111111111111111111", "positions_angstrom": [[1.491, 1.993, 8.733], [2.104, 4.246, 10.121], [9.067, 2.102, 5.227], [2.551, 0.901, 16.559], [9.126, 8.83, 7.385], [9.22, 7.492, 12.417], [10.117, 4.784, 8.109], [3.852, 3.66, 6.396], [1.049, 8.034, 7.452], [5.061, 8.428, 10.123], [8.272, 7.332, 5.384], [5.706, 0.946, 7.954], [0.332, 1.297, 10.865], [0.38, 10.123, 8.834], [5.2, 6.271, 7.011], [8.322, 10.027, 5.19], [3.523, 3.583, 7.956], [1.196, 0.7, 9.656], [9.753, 0.87, 11.988], [0.237, 3.945, 12.154], [7.119, 9.976, 9.651], [2.605, 4.09, 5.484], [10.39, 8.672, 8.387], [3.725, 2.354, 10.274], [9.144, 9.872, 11.554], [5.707, 3.586, 13.755], [6.049, 9.547, 10.815], [0.774, 4.744, 10.908], [1.323, 4.971, 5.858], [8.034, 4.657, 5.581], [4.728, 7.453, 6.005], [4.507, 6.543, 8.458], [7.152, 0.854, 8.705], [3.943, 8.838, 6.301], [2.638, 7.564, 9.973], [4.949, 4.838, 6.306], [10.137, 4.851, 9.713], [9.481, 3.463, 7.405], [6.614, 1.457, 5.508], [8.233, 0.871, 7.486], [0.058, 4.29, 5.119], [7.28, 2.102, 9.685], [0.048, 0.502, 13.349], [3.918, 7.913, 9.09], [1.112, 4.947, 7.486], [1.286, 8.006, 5.839], [2.614, 0.053, 10.185], [6.192, 4.165, 12.263], [4.82, 10.1, 5.874], [6.773, 6.34, 7.272], [6.642, 4.338, 14.828], [9.868, 7.897, 9.718], [9.26, 3.594, 5.788], [5.319, 1.043, 6.364], [2.686, 3.055, 9.212], [3.112, 7.881, 12.595], [3.652, 0.948, 11.072], [9.29, 6.03, 7.469], [9.034, 8.709, 5.76], [0.013, 8.662, 5.111], [8.076, 6.075, 6.388], [2.578, 8.879, 5.45], [1.52, 6.485, 5.361], [8.101, 0.973, 5.863], [5.233, 0.473, 11.066], [2.018, 7.569, 11.47], [9.818, 8.398, 11.252], [0.903, 8.758, 11.655], [3.565, 8.89, 7.88], [4.25, 2.17, 5.968], [3.14, 0.947, 12.59], [6.05, 1.962, 13.548], [6.886, 5.307, 23.183], [9.559, 3.065, 18.246], [4.174, 5.544, 23.283], [4.362, 5.744, 19.404], [8.563, 1.906, 12.182], [3.174, 9.27, 21.163], [6.178, 8.093, 16.542], [4.291, 1.642, 23.322], [8.198, 0.193, 23.325], [5.085, 3.731, 19.626], [7.642, 3.849, 20.13], [9.155, 9.255, 19.499], [6.546, 2.236, 17.755], [6.956, 7.235, 22.496], [1.392, 3.5, 21.714], [5.252, 7.257, 23.716], [10.472, 3.425, 23.302], [3.994, 1.714, 16.557], [2.314, 0.784, 14.952], [9.57, 4.537, 16.633], [8.226, 7.917, 18.452], [0.611, 1.756, 18.857], [8.201, 1.354, 21.012], [8.77, 6.19, 15.603], [9.548, 9.015, 23.118], [2.362, 6.268, 20.193], [4.872, 3.296, 17.713], [9.482, 0.564, 18.645], [7.958, 2.013, 19.041], [8.015, 7.993, 23.889], [8.301, 6.117, 21.352], [9.164, 5.044, 22.876], [5.681, 1.891, 21.889], [1.329, 5.187, 18.799], [2.705, 2.051, 22.24], [4.884, 5.332, 21.468], [9.743, 3.581, 15.001], [2.32, 4.957, 22.72], [2.969, 10.434, 23.482], [8.473, 8.948, 21.407], [6.376, 3.813, 21.734], [5.268, 5.156, 17.147], [1.456, 3.424, 19.7], [3.156, 4.639, 18.197], [10.247, 6.704, 23.362], [4.164, 8.871, 22.952], [6.22, 8.835, 14.54], [5.992, 8.613, 18.543], [4.621, 3.592, 23.797], [5.482, 10.452, 23.442], [8.009, 3.232, 22.781], [6.228, 6.696, 19.463], [4.026, 7.602, 18.606], [8.078, 5.777, 19.314], [9.953, 5.936, 18.752], [9.376, 1.736, 22.659], [7.132, 10.157, 19.503], [0.196, 0.287, 23.27], [4.128, 3.476, 14.101], [6.709, 6.012, 16.035], [6.818, 0.052, 21.816], [2.895, 9.253, 19.044], [1.205, 6.19, 11.538], [2.867, 7.285, 23.178], [1.678, 0.155, 21.749], [8.039, 9.481, 14.796], [1.284, 6.762, 21.971], [5.789, 8.706, 21.549], [0.259, 1.741, 21.149], [0.117, 5.108, 21.336], [0.826, 8.731, 22.085], [2.339, 9.951, 17.202], [5.205, 6.597, 12.073], [4.287, 1.348, 14.378], [6.162, 6.898, 14.19], [8.79, 5.015, 13.329], [4.637, 10.051, 18.712], [0.901, 5.338, 16.814], [7.738, 4.963, 17.529], [9.634, 9.164, 13.797], [4.478, 9.813, 14.43], [6.394, 8.892, 12.233], [2.312, 9.588, 13.755], [1.46, 1.969, 17.104], [0.83, 8.676, 14.664], [1.951, 0.525, 19.739], [0.025, 7.739, 16.801], [0.541, 8.688, 19.092], [1.194, 2.786, 14.025], [6.78, 2.264, 11.555]]}, "structure_after_r2SCAN": {"cell_angstrom": [10.5, 10.5, 29.0], "elements": "O O O Si O O Si Si O O O O O O Si O O Si Si O O O Si O O Si Si Si Si O O O Si Si O O O O O O O O O Si O Si O O O O O O Si Si Si O Si O Si O Si O O Si O Si Si O O O O O O O Hf Hf O O O Hf O O O Hf O Hf Hf O O O O Hf O Hf O O Hf O Hf O Hf O O Hf O Hf O O O O O O Hf O O O O Hf Hf Hf O O O O O Hf O Hf O O O Hf Hf Hf O O Hf O Hf O O O O O Sr Sc O Sr O O O Sc O O Sc O O O Sr O Sr Sc", "tags": "010101000100110001111001111100000010100001110011001100111000000011110011212111122111122221111111211112222122122221112211222111121211211221221121111111111111111111", "positions_angstrom": [[1.491, 1.993, 8.733], [2.094, 4.256, 10.099], [9.067, 2.102, 5.227], [2.562, 0.795, 16.548], [9.126, 8.83, 7.385], [9.241, 7.514, 12.427], [10.117, 4.784, 8.109], [3.852, 3.66, 6.396], [1.049, 8.034, 7.452], [5.072, 8.438, 10.103], [8.272, 7.332, 5.384], [5.706, 0.946, 7.954], [0.371, 1.288, 10.887], [0.374, 10.131, 8.826], [5.2, 6.271, 7.011], [8.322, 10.027, 5.19], [3.523, 3.583, 7.956], [1.202, 0.694, 9.656], [9.738, 0.914, 11.982], [0.254, 3.922, 12.159], [7.149, 9.985, 9.65], [2.605, 4.09, 5.484], [10.39, 8.672, 8.387], [3.698, 2.354, 10.312], [9.183, 9.892, 11.557], [5.681, 3.548, 13.733], [6.07, 9.544, 10.804], [0.766, 4.729, 10.909], [1.323, 4.971, 5.858], [8.034, 4.657, 5.581], [4.728, 7.453, 6.005], [4.507, 6.543, 8.458], [7.152, 0.854, 8.705], [3.943, 8.838, 6.301], [2.642, 7.556, 9.971], [4.949, 4.838, 6.306], [10.124, 4.836, 9.714], [9.481, 3.463, 7.405], [6.614, 1.457, 5.508], [8.233, 0.871, 7.486], [0.058, 4.29, 5.119], [7.255, 2.135, 9.637], [-0.053, 0.608, 13.394], [3.919, 7.912, 9.091], [1.112, 4.947, 7.486], [1.286, 8.006, 5.839], [2.628, 0.039, 10.152], [6.13, 4.164, 12.247], [4.82, 10.1, 5.874], [6.773, 6.34, 7.272], [6.622, 4.273, 14.815], [9.877, 7.902, 9.721], [9.26, 3.594, 5.788], [5.319, 1.043, 6.364], [2.682, 3.052, 9.217], [3.145, 7.804, 12.579], [3.652, 0.916, 11.07], [9.29, 6.03, 7.469], [9.034, 8.709, 5.76], [0.013, 8.662, 5.111], [8.076, 6.075, 6.388], [2.578, 8.879, 5.45], [1.52, 6.485, 5.361], [8.101, 0.973, 5.863], [5.239, 0.466, 11.018], [2.022, 7.542, 11.468], [9.84, 8.411, 11.26], [0.933, 8.753, 11.648], [3.565, 8.89, 7.88], [4.25, 2.17, 5.968], [3.188, 0.831, 12.597], [6.044, 1.937, 13.486], [6.883, 5.208, 23.167], [9.55, 2.956, 18.215], [4.171, 5.445, 23.267], [4.371, 5.652, 19.392], [8.536, 1.949, 12.08], [3.17, 9.174, 21.142], [6.19, 7.995, 16.536], [4.288, 1.542, 23.306], [8.195, 0.094, 23.309], [5.096, 3.622, 19.611], [7.644, 3.747, 20.107], [9.15, 9.16, 19.489], [6.559, 2.15, 17.717], [6.952, 7.136, 22.48], [1.389, 3.401, 21.698], [5.249, 7.158, 23.7], [10.469, 3.325, 23.286], [4.002, 1.614, 16.552], [2.351, 0.712, 14.929], [9.568, 4.452, 16.646], [8.214, 7.82, 18.449], [0.605, 1.659, 18.865], [8.194, 1.261, 20.996], [8.765, 6.11, 15.616], [9.545, 8.916, 23.102], [2.364, 6.189, 20.166], [4.889, 3.209, 17.709], [9.478, 0.467, 18.652], [7.954, 1.926, 19.022], [8.012, 7.894, 23.873], [8.298, 6.018, 21.336], [9.161, 4.945, 22.86], [5.678, 1.792, 21.873], [1.347, 5.106, 18.768], [2.702, 1.952, 22.224], [4.881, 5.232, 21.452], [9.729, 3.537, 14.988], [2.317, 4.858, 22.704], [2.966, 10.334, 23.466], [8.47, 8.849, 21.391], [6.373, 3.714, 21.718], [5.271, 5.087, 17.17], [1.438, 3.338, 19.677], [3.164, 4.536, 18.194], [10.244, 6.605, 23.346], [4.16, 8.772, 22.936], [6.299, 8.748, 14.59], [5.991, 8.515, 18.555], [4.618, 3.492, 23.781], [5.479, 10.353, 23.426], [8.006, 3.132, 22.765], [6.238, 6.601, 19.479], [4.05, 7.511, 18.601], [8.076, 5.681, 19.311], [9.943, 5.803, 18.703], [9.372, 1.637, 22.643], [7.118, 10.051, 19.502], [0.193, 0.188, 23.254], [4.115, 3.402, 14.12], [6.711, 5.922, 16.043], [6.815, -0.048, 21.8], [2.902, 9.156, 19.035], [1.182, 6.184, 11.525], [2.864, 7.186, 23.162], [1.674, 0.056, 21.733], [8.118, 9.379, 14.852], [1.281, 6.663, 21.955], [5.786, 8.606, 21.533], [0.258, 1.64, 21.126], [0.11, 5.009, 21.321], [0.823, 8.632, 22.069], [2.373, 9.826, 17.151], [5.274, 6.582, 12.041], [4.321, 1.286, 14.393], [6.226, 6.842, 14.162], [8.806, 5.016, 13.35], [4.63, 9.96, 18.692], [0.911, 5.242, 16.773], [7.721, 4.866, 17.522], [9.701, 9.223, 13.793], [4.552, 9.741, 14.457], [6.425, 8.89, 12.214], [2.485, 9.456, 13.828], [1.453, 1.833, 17.101], [0.89, 8.654, 14.633], [1.953, 0.423, 19.711], [0.003, 7.656, 16.752], [0.523, 8.573, 19.051], [1.213, 2.758, 14.07], [6.74, 2.289, 11.502]]}, "run_times": ["melt and quench of 2 cells with the learned potential PET-MAD, 64 runs (162 atoms): 1,805 to 4,701 s each on 4 vCPUs (AMD EPYC, Intel Xeon).", "r²SCAN relaxation, 128 runs (162 atoms): 118 to 1,779 s each on 16 vCPUs (AMD EPYC, Intel Xeon).", "HSE06 single point, 4 runs (162 atoms): 430 to 992 s each on 16 vCPUs (AMD EPYC, Intel Xeon)."]}